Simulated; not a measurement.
{"formula": "La2RhPt3Sb4", "space_group": "P-4m2", "property": "Mössbauer parameters", "of": {"nucleus": "121Sb"}, "method": {"name": "r²SCAN", "program": "dft", "known_error": "In our tests its isomer shifts missed 16 measured ones by 0.5 mm/s on average, and its quadrupole couplings missed 83 measured ones of various elements, three of them Sb's, by 10% in the median."}, "notes": ["The parameters are for atoms at rest. Velocities are for the γ ray of 37.13 keV. The coupling is eQVzz, for the ground level's tabulated quadrupole moment Q of −543 mb (Stone, IAEA, INDC(NDS)-0833, 2021). A site's number counts its element's sites in the structure's order.", "The isomer shift is against InSb, from the density at the nucleus by a straight line that is fitted to the measured shifts of 16 sites. In our tests that line put InSb itself at +0.47 mm/s, and not at zero. How well it ranks similar crystals hasn't been tested.", "Spin–orbit coupling is left out, which can move the gradients at and beside Pt and Sb. In our tests it moved some heavy elements' by next to nothing, and Bi's in Bi₂Se₃ by over half."], "structure": {"cell": {"a": 4.663, "c": 10.468}, "sites": [["La", "2g", 0, 0.5, 0.2377], ["Rh", "1a", 0, 0, 0], ["Pt", "1b", 0.5, 0.5, 0], ["Pt", "2g", 0, 0.5, 0.6251], ["Sb", "1c", 0.5, 0.5, 0.5], ["Sb", "1d", 0, 0, 0.5], ["Sb", "2g", 0, 0.5, 0.8747]], "relaxed_in": "r²SCAN", "starting_structure": "a calculated one from the Alexandria database"}, "values": {"sites": {"Sb1": {"isomer_shift_mm_per_s": -0.17, "quadrupole_coupling_mm_per_s": 5.32, "Vzz_1e21_V_per_m2": -12.1, "asymmetry": 0, "Vzz_axis": "along c"}, "Sb2": {"isomer_shift_mm_per_s": -0.32, "quadrupole_coupling_mm_per_s": 5.78, "Vzz_1e21_V_per_m2": -13.2, "asymmetry": 0, "Vzz_axis": "along c"}, "Sb3": {"isomer_shift_mm_per_s": 2.19, "quadrupole_coupling_mm_per_s": 2.7, "Vzz_1e21_V_per_m2": -6.17, "asymmetry": 0.33, "Vzz_axis": "at right angles to c"}}, "mean_isomer_shift_mm_per_s": 0.97}, "ground_state": {"method": "r²SCAN", "program": "dft", "energy_above_hull_meV_per_atom": 49, "magnetic_order": "none"}, "notes_on_the_results": {"notes": ["By Löwdin's projections, Sb1's valence shell holds 1.66 s and 3.39 p electrons, of which the p orbital along the axis of Vzz holds 1.24 electrons, and the two across it 1.08 each on average; Sb2's valence shell holds 1.66 s and 3.37 p electrons, of which the p orbital along the axis of Vzz holds 1.24 electrons, and the two across it 1.07 each on average; Sb3's valence shell holds 1.53 s and 3.50 p electrons, of which the p orbital along the axis of Vzz holds 1.19 electrons, and the two across it 1.16 each on average. These counts move charge from anions to cations, so they compare only between sites with like neighbours, and to about 0.03 electron. In our tests an imbalance of under 0.2 electron followed the gradient poorly. In a few test crystals an s electron was worth about −19 mm/s of shift, and a p electron +1."]}, "run_times": {"this_property": ["r²SCAN single point with electric field gradients (10 atoms, 1,690 k-points): 33 s on 16 vCPUs (AMD EPYC).", "r²SCAN single point with electric field gradients (10 atoms, 784 k-points): 62 s on 4 vCPUs (AMD EPYC).", "r²SCAN single point (10 atoms, 384 k-points): 57 s on 4 vCPUs (AMD EPYC).", "Together these used 17 vCPU-minutes."]}}